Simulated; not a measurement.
{"formula": "KMo2O2(PO4)(P2O7)", "space_group": "C2/c", "property": "electronic permittivity and Born charges", "method": {"name": "HSE06 perturbation theory, with the ions held, on the structure from r²SCAN+U (U = 2.7 eV on Mo), in its magnetic order", "program": "dft", "known_error": "In our tests of HSE06 on 15 magnetic insulators, beside four in which it gave no value or didn't finish, the electronic permittivity was typically 6% from the measured one, and no crystal's mean error was much over 10%, except in two compounds of Eu, whose values were 20 and 51% too high, but no tested crystal had a moment on a 4d or 5d metal."}, "notes": ["The indices and the reflectance, at normal incidence, hold well below the gap and above the vibrations, and the polarisability is by Clausius and Mossotti's relation. A single permittivity is a mean over directions, and the single index and the reflectance follow from the mean electronic permittivity. The principal indices are listed lowest first, and the birefringence is their spread.", "Tensors have x along a and y in the plane of a and b, and a Born tensor is that of the atom at its site's listed position, with a row for each direction of the field. An element's sites are numbered in the structure's order.", "The structure's stability wasn't tested in HSE06.", "The remaining notes are on the crystal's structure and ground state.", "The gap in r²SCAN+U may be too narrow, but a U on Mo or W can also open a gap in a crystal that is really a metal.", "r²SCAN+U can choose the wrong magnetic order, or give one to a crystal that really has none.", "A U can give moments to a compound with one d electron that really has none, as it does the metal SrVO₃, and VO₂, whose ions really pair."], "caution": "The crystal's structure or ground state is in some doubt; see the notes after the results.", "values": {"electronic_permittivity": 2.76, "refractive_index": 1.66, "principal_refractive_indices": [1.643, 1.643, 1.699], "birefringence": 0.056, "reflectance_below_the_gap": 0.062, "electronic_polarisability_Å3_per_formula_unit": 24.0, "electronic_permittivity_tensor": [[2.85, 0, 0.08], [0, 2.7, 0], [0.08, 0, 2.74]], "born_charges_e": [{"site": "K", "mean": 1.31, "tensor": [[1.28, -0.09, -0.2], [-0.11, 1.36, 0.06], [-0.27, 0.29, 1.29]]}, {"site": "Mo", "mean": 4.59, "tensor": [[4.86, 0.77, 0.02], [0.8, 4.39, 0.02], [0.59, -0.18, 4.51]]}, {"site": "P1", "mean": 4.28, "tensor": [[4.6, 0, 1.18], [0, 3.74, 0], [-1.54, 0, 4.51]]}, {"site": "P2", "mean": 3.79, "tensor": [[4.12, 0.28, 0.59], [-0.09, 3.77, -0.74], [0.73, -0.55, 3.47]]}, {"site": "O1", "mean": -1.52, "tensor": [[-1.07, 0, 0.05], [0, -1.26, 0], [0.17, 0, -2.24]]}, {"site": "O2", "mean": -1.95, "tensor": [[-1.17, -0.23, -0.69], [-0.12, -1.41, -1.05], [-0.08, -1.05, -3.26]]}, {"site": "O3", "mean": -1.85, "tensor": [[-2.22, -0.78, -0.86], [-0.68, -1.54, -0.74], [-0.8, -0.82, -1.79]]}, {"site": "O4", "mean": -1.8, "tensor": [[-1.23, 0.18, -0.12], [0.31, -2.4, 0.98], [-0.2, 0.98, -1.75]]}, {"site": "O5", "mean": -1.98, "tensor": [[-3.34, -0.89, 0.25], [-0.92, -1.38, 0.05], [0.8, 0.11, -1.21]]}, {"site": "O6", "mean": -1.79, "tensor": [[-2.69, -1.2, 0.36], [-1.06, -1.66, 0.27], [-0.02, 0.06, -1.02]]}, {"site": "O7", "mean": -1.05, "tensor": [[-0.73, -0.23, -0.07], [-0.3, -1.69, -0.28], [-0.2, -0.48, -0.73]]}]}, "structure": {"cell": {"a": 10.799, "b": 14.078, "c": 8.886, "beta": 126.53}, "sites": [["K", "4c", 0.25, 0.25, 0], ["Mo", "8f", 0.2453, 0.0804, 0.671], ["P", "4e", 0, 0.9892, 0.25], ["P", "8f", 0.0572, 0.2955, 0.4391], ["O", "4e", 0, 0.2393, 0.25], ["O", "8f", 0.0522, 0.0515, 0.4188], ["O", "8f", 0.0872, 0.3429, 0.0986], ["O", "8f", 0.1255, 0.2258, 0.5965], ["O", "8f", 0.1337, 0.0746, 0.7926], ["O", "8f", 0.1713, 0.3701, 0.4655], ["O", "8f", 0.1748, 0.4732, 0.7698]], "relaxed_in": "r²SCAN+U (U = 2.7 eV on Mo)", "starting_structure": "a measured one from the Crystallography Open Database"}, "ground_state": {"method": "r²SCAN+U", "program": "dft", "energy_above_hull_meV_per_atom": 0, "magnetic_order": "ferromagnetic", "kind_of_order_is_decided_in_this_method": false}, "notes_on_the_results": {"notes": ["The remaining notes are on the crystal's structure and ground state.", "The magnetic order is undecided, since the lowest states are too close to rank with confidence.", "The gap depends on the order: in r²SCAN+U and on the same k-points, another state, with opposed spins and no net moment, has a gap that is 0.13 eV wider."]}, "run_times": {"this_property": ["HSE06 single point (38 atoms, 2×2×2 k-mesh, spin-polarised): 7.3 min on 16 vCPUs (Intel Xeon).", "HSE06 DFPT permittivity and Born charges with their ground state (38 atoms, 2×2×2 k-mesh, further k-points of its own for the field's response, spin-polarised): 7.0 min on 32 vCPUs (Intel Xeon).", "Together these used 5.7 vCPU-hours."]}}